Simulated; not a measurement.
{"material": "amorphous SiO₂/largely crystalline HfO₂ with an oxide layer of Mo", "family": "dipole layers between amorphous silica and largely crystalline hafnia", "design": {"dopant": "Mo", "codopant": null, "share": 50}, "added_cations_1e14_per_cm2": {"Mo": 7.26}, "method": "Learned potentials made this structure. NEP89 quenched the two films, and PET-MAD relaxed them, and then, with every mass set to 25 u, melted the middle of the stack at 5000 K, held it at 3200 K for 4.5 ps, cooled it to 1400 K in 9 ps and then to 100 K, and relaxed it. r²SCAN at 500 eV (PAW, Γ point, dipole correction) then relaxed it for up to 12 steps, towards 0.12 eV/Å. Atoms tagged 0 stayed where the potentials put them, and those tagged 2 moved as one body. The undoped stacks' and crystalline oxides' values were calculated beforehand in the DFT code, with the same PAW files. A threshold shift is the vacuum step of a blank, which is the same stack with a layer of HfO₂, less this stack's.", "check_against_measurements": "This method missed its check: for six elements, differences between mean shifts were 0.32 V off, where 0.25 was allowed and predicting no change gives 0.44. That supports a large change's direction, and not its size. The other quantities are unchecked. No measured shift was compared for Mo.", "limits": "There is no silicon channel, gate metal or fixed charge, and the layer was put at the interface by hand. The potentials have no explicit long-range electrostatics. PET-MAD's energies favour large dipoles more than r²SCAN's do, so it probably exaggerates differences between layers. The slab's free faces can set its gap. The melt's height is fixed by an assumed volume for each oxide, which the added thickness mostly repeats.", "note": "This is one small glass. Its step scatters from glass to glass by 0.6 to 1.2 V, depending on the layer, so only the mean of many is a prediction. A state's shares are as the DFT code divides it among the atoms, and another division would give other shares.", "zero_of_the_shifts": "The blank only adds HfO₂ to HfO₂, which should shift nothing, yet its vacuum step lies 0.26 ± 0.05 V from that of the stack with no layer, for an unknown cause. So the zero of these shifts is unsure by about that much, and those from the blank were mostly more negative than the measured ones. This layer's mean shift is negative from the blank and positive from the stack with no layer, so the calculation doesn't show which way it moves a threshold.", "threshold_shift_of_all_cells_V": {"mean": -0.252, "standard_error": 0.083, "cells": 124, "mean_from_the_stack_with_no_layer": 0.008}, "r2SCAN": {"vacuum_step_hafnia_less_silica_eV": -1.925, "slab_gap_eV": 1.892, "highest_filled_state_shares": {"Si": 0.0, "O": 0.97, "Hf": 0.0, "Mo": 0.03}, "lowest_empty_state_shares": {"Si": 0.0, "O": 0.33, "Hf": 0.05, "Mo": 0.62}, "threshold_shift_V": 0.963, "largest_force_left_eV_per_angstrom": 0.117, "dopants": {"Mo": {"effective_coordination_number": 3.75, "oxygen_bond_angstrom": 1.772, "share_of_its_oxygens_on_Si": 0.19, "share_of_its_oxygens_on_Hf": 0.41}}, "Si_O_Si_bridges": 45, "oxygens_on_one_Si": 6, "O_O_bonds": 0}, "structure_from_the_learned_potentials": {"cell_angstrom": [10.5, 10.5, 31.0], "elements": "Si O Si O O Si Si O Si O O O O Si O Si O O O O Si O Si O O Si Si Si O O O O Si O O Si O O O Si O O O Si O Si O O O O O O O Si Si O O O O O O O Si Si Si O Si O O Si O O Hf Hf Hf Hf Hf O O O Hf Hf O Hf Hf O O O O O O Hf O O O O O O Hf Hf O Hf O O O O O O Hf O O O Hf O Hf O Hf Hf O O O O O Hf O Hf O O O O O Hf Hf O Hf Hf O O O O O O O O O O O O O Mo O O O O O Mo O Mo Mo O O O Mo O O O Mo Mo O O O O Mo O O O", "tags": "11110010100100000000010111100001010100101010001010110011000111111111001122212222211122112112121211111212111212122212112122121212122112212111212211111111111111111111111111111111", "positions_angstrom": [[7.15, 4.805, 9.149], [5.244, 2.488, 12.148], [10.039, 0.572, 14.032], [4.157, 0.388, 14.413], [0.617, 8.298, 5.854], [5.634, 7.336, 8.534], [5.717, 3.898, 11.559], [6.863, 6.361, 8.984], [10.307, 8.723, 12.276], [8.092, 10.269, 7.93], [0.619, 5.64, 5.99], [4.767, 7.832, 9.778], [3.835, 1.949, 5.364], [0.667, 4.243, 6.82], [4.625, 6.351, 7.708], [8.202, 0.136, 6.336], [4.425, 3.103, 7.605], [7.179, 9.641, 5.524], [0.771, 4.534, 8.418], [8.822, 2.155, 8.564], [4.677, 1.736, 8.443], [5.992, 3.979, 9.944], [8.435, 2.931, 7.197], [2.423, 10.104, 9.913], [5.813, 7.965, 12.232], [3.163, 5.702, 11.458], [3.372, 0.525, 10.843], [1.352, 7.004, 6.45], [7.817, 1.752, 6.213], [5.42, 7.312, 5.362], [9.778, 3.491, 6.497], [0.166, 9.243, 10.761], [3.579, 0.453, 6.006], [7.175, 4.26, 12.209], [2.006, 3.444, 6.387], [4.486, 8.248, 11.298], [9.753, 10.49, 5.855], [1.272, 7.04, 8.083], [3.3, 7.297, 11.809], [5.799, 8.831, 5.928], [4.359, 9.859, 11.427], [2.869, 7.014, 5.901], [2.794, 1.279, 12.152], [7.788, 0.97, 8.978], [6.238, 1.427, 8.767], [0.658, 9.84, 6.352], [8.462, 4.952, 10.05], [2.009, 0.063, 5.797], [0.362, 6.23, 10.414], [0.725, 9.852, 7.96], [8.352, 0.836, 10.533], [8.707, 8.418, 12.165], [3.978, 0.544, 7.584], [3.627, 3.347, 6.209], [0.482, 5.97, 12.017], [0.377, 1.163, 9.999], [5.976, 8.555, 7.521], [4.214, 4.76, 5.61], [7.401, 4.099, 7.72], [1.866, 5.164, 12.29], [0.608, 7.413, 12.696], [3.954, 1.69, 9.883], [8.653, 4.417, 11.555], [1.328, 5.845, 9.194], [9.715, 1.591, 11.047], [4.543, 4.989, 11.858], [0.861, 10.164, 9.577], [9.59, 5.326, 12.502], [4.566, 9.791, 5.446], [4.319, 6.324, 6.106], [10.489, 9.58, 13.651], [2.786, 5.548, 9.868], [6.789, 4.36, 24.106], [9.376, 2.607, 25.205], [4.126, 9.61, 25.197], [1.148, 4.426, 20.113], [9.378, 9.607, 25.202], [8.229, 0.861, 25.63], [5.38, 6.108, 23.622], [2.658, 6.109, 23.817], [1.542, 4.36, 24.108], [3.697, 6.094, 21.86], [9.344, 6.912, 16.901], [8.542, 2.441, 21.741], [9.375, 6.106, 25.204], [5.42, 4.363, 25.581], [7.146, 7.968, 21.883], [1.908, 4.356, 21.987], [0.17, 7.862, 25.571], [1.882, 7.825, 22.034], [9.957, 1.506, 18.3], [1.542, 7.86, 24.101], [9.737, 0.88, 21.408], [8.228, 4.36, 25.632], [4.892, 2.257, 20.143], [0.169, 4.356, 25.578], [4.576, 7.436, 18.763], [2.014, 2.515, 20.024], [0.741, 7.848, 20.333], [0.847, 0.699, 20.117], [9.88, 3.308, 20.356], [6.791, 7.855, 24.102], [1.744, 0.848, 21.971], [2.655, 2.612, 23.821], [7.285, 0.874, 22.051], [4.19, 0.856, 22.177], [2.636, 6.098, 20.156], [0.131, 2.602, 23.622], [3.298, 2.488, 21.655], [7.91, 6.106, 23.811], [4.399, 7.978, 21.686], [5.377, 2.618, 23.621], [6.793, 0.86, 24.103], [2.655, 9.611, 23.809], [8.645, 9.617, 21.474], [5.418, 0.862, 25.57], [8.777, 3.327, 18.552], [3.287, 9.682, 21.723], [8.229, 7.853, 25.63], [7.5, 4.332, 21.891], [7.905, 2.612, 23.816], [2.979, 7.864, 25.628], [7.676, 2.656, 16.988], [4.126, 2.612, 25.207], [2.069, 9.571, 20.139], [1.54, 0.86, 24.103], [5.93, 2.344, 14.679], [2.979, 0.858, 25.628], [9.546, 7.771, 21.591], [0.128, 9.611, 23.617], [5.42, 7.86, 25.574], [5.837, 8.144, 20.248], [5.975, 4.12, 20.247], [2.978, 4.363, 25.638], [4.128, 6.11, 25.207], [8.257, 6.245, 21.011], [5.378, 9.606, 23.614], [7.731, 4.848, 19.358], [5.917, 0.823, 18.002], [4.442, 4.211, 21.662], [0.135, 6.105, 23.624], [10.245, 5.941, 20.173], [0.169, 0.855, 25.576], [7.902, 9.607, 23.82], [1.802, 0.438, 17.909], [1.124, 6.062, 15.676], [7.251, 9.87, 19.975], [7.396, 2.338, 19.932], [6.647, 5.955, 16.816], [0.506, 6.05, 17.221], [4.78, 4.598, 18.622], [5.776, 6.09, 20.753], [8.44, 3.546, 14.489], [0.562, 1.184, 15.188], [1.17, 7.408, 18.244], [7.616, 7.191, 17.443], [8.601, 0.759, 14.82], [7.577, 2.304, 15.213], [0.364, 0.59, 16.967], [10.187, 9.564, 16.83], [4.756, 9.97, 20.094], [3.651, 6.169, 16.578], [3.666, 5.943, 18.233], [7.632, 7.383, 19.349], [10.087, 9.488, 19.918], [7.037, 8.66, 16.846], [5.988, 0.802, 19.659], [7.096, 9.243, 11.812], [9.563, 3.148, 11.209], [6.88, 0.134, 12.748], [6.827, 9.483, 10.139], [3.15, 2.945, 14.429], [4.034, 1.826, 13.534], [10.066, 4.443, 17.594], [10.009, 1.23, 12.59], [1.914, 4.922, 18.182]]}, "structure_after_r2SCAN": {"cell_angstrom": [10.5, 10.5, 31.0], "elements": "Si O Si O O Si Si O Si O O O O Si O Si O O O O Si O Si O O Si Si Si O O O O Si O O Si O O O Si O O O Si O Si O O O O O O O Si Si O O O O O O O Si Si Si O Si O O Si O O Hf Hf Hf Hf Hf O O O Hf Hf O Hf Hf O O O O O O Hf O O O O O O Hf Hf O Hf O O O O O O Hf O O O Hf O Hf O Hf Hf O O O O O Hf O Hf O O O O O Hf Hf O Hf Hf O O O O O O O O O O O O O Mo O O O O O Mo O Mo Mo O O O Mo O O O Mo Mo O O O O Mo O O O", "tags": "11110010100100000000010111100001010100101010001010110011000111111111001122212222211122112112121211111212111212122212112122121212122112212111212211111111111111111111111111111111", "positions_angstrom": [[7.164, 4.805, 9.155], [5.35, 2.453, 12.207], [10.238, 0.462, 13.951], [4.32, 0.186, 14.368], [0.617, 8.298, 5.854], [5.634, 7.336, 8.534], [5.756, 3.871, 11.576], [6.863, 6.361, 8.984], [10.408, 8.613, 12.202], [8.092, 10.269, 7.93], [0.619, 5.64, 5.99], [4.776, 7.824, 9.784], [3.835, 1.949, 5.364], [0.667, 4.243, 6.82], [4.625, 6.351, 7.708], [8.202, 0.136, 6.336], [4.425, 3.103, 7.605], [7.179, 9.641, 5.524], [0.771, 4.534, 8.418], [8.822, 2.155, 8.564], [4.677, 1.736, 8.443], [6.036, 3.945, 9.963], [8.435, 2.931, 7.197], [2.433, 10.099, 9.947], [5.83, 7.88, 12.251], [3.19, 5.659, 11.432], [3.414, 0.499, 10.86], [1.352, 7.004, 6.45], [7.817, 1.752, 6.213], [5.42, 7.312, 5.362], [9.778, 3.491, 6.497], [0.184, 9.15, 10.687], [3.579, 0.453, 6.006], [7.19, 4.297, 12.234], [2.006, 3.444, 6.387], [4.514, 8.207, 11.314], [9.753, 10.49, 5.855], [1.272, 7.04, 8.083], [3.328, 7.248, 11.817], [5.799, 8.831, 5.928], [4.402, 9.82, 11.424], [2.869, 7.014, 5.901], [2.896, 1.237, 12.208], [7.788, 0.97, 8.978], [6.238, 1.427, 8.767], [0.658, 9.84, 6.352], [8.473, 4.961, 10.065], [2.009, 0.063, 5.797], [0.37, 6.176, 10.409], [0.725, 9.852, 7.96], [8.344, 0.824, 10.526], [8.806, 8.308, 12.223], [3.978, 0.544, 7.584], [3.627, 3.347, 6.209], [0.525, 5.876, 11.998], [0.376, 1.126, 9.995], [5.976, 8.555, 7.521], [4.214, 4.76, 5.61], [7.401, 4.099, 7.72], [1.905, 5.062, 12.244], [0.704, 7.315, 12.664], [3.974, 1.676, 9.899], [8.662, 4.403, 11.562], [1.343, 5.838, 9.18], [9.714, 1.563, 11.032], [4.555, 4.93, 11.838], [0.879, 10.139, 9.565], [9.633, 5.269, 12.516], [4.566, 9.791, 5.446], [4.319, 6.324, 6.106], [10.738, 9.517, 13.506], [2.807, 5.549, 9.843], [7.426, 3.842, 23.879], [10.013, 2.089, 24.977], [4.763, 9.091, 24.97], [1.778, 3.921, 19.87], [10.015, 9.089, 24.975], [8.866, 0.342, 25.403], [6.017, 5.59, 23.394], [3.295, 5.591, 23.59], [2.179, 3.842, 23.881], [4.331, 5.586, 21.626], [9.938, 6.332, 16.62], [9.182, 1.929, 21.531], [10.012, 5.588, 24.976], [6.057, 3.845, 25.354], [7.779, 7.456, 21.646], [2.529, 3.844, 21.75], [0.806, 7.344, 25.343], [2.523, 7.316, 21.812], [10.427, 0.992, 18.16], [2.179, 7.342, 23.873], [10.363, 0.368, 21.182], [8.865, 3.842, 25.405], [5.525, 1.725, 19.948], [0.806, 3.837, 25.351], [5.224, 6.902, 18.534], [2.628, 2.009, 19.78], [1.374, 7.338, 20.118], [1.47, 0.185, 19.876], [10.506, 2.829, 20.184], [7.428, 7.337, 23.875], [2.37, 0.336, 21.733], [3.292, 2.094, 23.593], [7.916, 0.351, 21.827], [4.8, 0.344, 21.97], [3.273, 5.602, 19.924], [0.768, 2.084, 23.395], [3.914, 1.973, 21.425], [8.547, 5.588, 23.583], [5.033, 7.473, 21.46], [6.013, 2.1, 23.394], [7.429, 0.342, 23.875], [3.292, 9.092, 23.582], [9.283, 9.103, 21.259], [6.055, 0.343, 25.342], [9.387, 2.867, 18.37], [3.912, 9.169, 21.496], [8.866, 7.335, 25.403], [8.113, 3.821, 21.697], [8.542, 2.094, 23.588], [3.616, 7.346, 25.4], [8.084, 2.42, 16.91], [4.763, 2.093, 24.98], [2.7, 9.062, 19.904], [2.177, 0.342, 23.876], [6.1, 2.084, 14.757], [3.616, 0.34, 25.401], [10.188, 7.265, 21.386], [0.765, 9.093, 23.39], [6.057, 7.342, 25.346], [6.456, 7.627, 20.012], [6.596, 3.606, 20.049], [3.615, 3.845, 25.41], [4.764, 5.592, 24.979], [8.892, 5.734, 20.811], [6.015, 9.088, 23.387], [8.363, 4.37, 19.198], [6.584, 0.338, 17.796], [5.064, 3.691, 21.453], [0.772, 5.587, 23.396], [10.875, 5.436, 19.966], [0.806, 0.337, 25.349], [8.539, 9.089, 23.593], [2.28, -0.049, 17.656], [1.799, 5.59, 15.483], [7.908, 9.38, 19.731], [8.024, 1.837, 19.743], [7.246, 5.401, 16.658], [1.12, 5.56, 17.0], [5.427, 4.055, 18.407], [6.375, 5.579, 20.542], [8.572, 3.269, 14.318], [0.814, 0.986, 15.099], [1.742, 6.921, 18.022], [8.223, 6.658, 17.218], [8.818, 0.518, 14.784], [7.783, 2.052, 15.159], [0.802, 0.143, 16.774], [10.625, 9.125, 16.555], [5.395, 9.475, 19.879], [4.366, 5.626, 16.332], [4.329, 5.399, 17.982], [8.256, 6.876, 19.123], [10.716, 8.972, 19.708], [7.61, 8.093, 16.583], [6.645, 0.29, 19.457], [7.175, 9.1, 11.864], [9.533, 3.114, 11.206], [6.983, 0.028, 12.75], [6.952, 9.335, 10.192], [3.365, 2.738, 14.589], [4.191, 1.676, 13.58], [10.757, 3.917, 17.458], [10.081, 1.203, 12.563], [2.578, 4.456, 17.94]]}, "run_times": ["melt and quench of 2 cells with the learned potential PET-MAD, 64 runs (176 atoms): 2,245 to 7,920 s each on 4 vCPUs (AMD EPYC, Intel Xeon).", "r²SCAN relaxation, 128 runs (176 atoms): 134 to 1,519 s each on 16 vCPUs (AMD EPYC, Intel Xeon).", "HSE06 single point, 4 runs (176 atoms): 613 to 1,022 s each on 16 vCPUs (AMD EPYC, Intel Xeon)."]}